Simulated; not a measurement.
{"formula": "Cu2SiTe4", "space_group": "I-42m", "property": "plasma frequency and Fermi velocity", "method": {"name": "r²SCAN+rVV10", "program": "The DFT code and BoltzTraP2 26.3.1", "known_error": "In our tests on 28 metals, its plasma frequencies missed the measured ones by 13% in the median and were mostly too high, most of all in the magnets Fe and FeSn, at 1.7 and 2.6 times the measured."}, "notes": ["BoltzTraP2 interpolated the bands from 105 irreducible k-points. The sums over the Fermi surface are at 300 K, without spin–orbit coupling. The plasma frequency is Drude's, unscreened. All electrons are taken to have one mean free path λ, which isn't calculated. Correlations that make electrons heavier are left out."], "structure": {"cell": {"a": 5.863, "c": 10.984}, "sites": [["Cu", "4d", 0, 0.5, 0.25], ["Si", "2a", 0, 0, 0], ["Te", "8i", 0.2381, 0.2381, 0.3803]], "relaxed_in": "r²SCAN+rVV10", "starting_structure": "a calculated one from the Alexandria database"}, "values": {"plasma_frequency_eV": 3.3, "rms_fermi_velocity_1e5_m_per_s": 4.33, "resistivity_times_mean_free_path_1e-16_ohm_m2": 21.6, "lowest_plasma_frequency_eV": 3.11, "highest_plasma_frequency_eV": 3.66, "resistivity_times_mean_free_path_along_best_axis_1e-16_ohm_m2": 18.0, "resistivity_times_mean_free_path_along_worst_axis_1e-16_ohm_m2": 24.0}, "ground_state": {"method": "r²SCAN+rVV10", "program": "dft", "energy_above_hull_meV_per_atom": 48, "magnetic_order": "none"}, "notes_on_the_results": {"notes": ["The plasma frequency is 3.11 eV in the ab plane and 3.66 along c, with a root mean square of 3.30. On their own k-mesh, these sums have 0.60 states per eV and atom at the Fermi level.", "The resistivity times λ is 24.0 × 10⁻¹⁶ Ω m² in the ab plane and 18.0 along c, with a harmonic mean of 21.6.", "The remaining notes are on the crystal's structure and ground state.", "Spin–orbit coupling takes the ground state's density of states at the Fermi level from 0.59 to 0.46 per eV per atom."]}, "run_times": {"this_property": ["r²SCAN+rVV10 single point with band energies (7 atoms, 245 k-points, bands at 50 k-points): 17 s on 4 vCPUs (AMD EPYC).", "r²SCAN+rVV10 single point with band energies, 2 runs (7 atoms, 245 k-points): 8 s (bands at 105 k-points) and 25 s (bands at 320 k-points) on 16 vCPUs (AMD EPYC).", "BoltzTraP2, band interpolation and Boltzmann transport, 2 runs (7 atoms): 3 s (3 bands, 50 irreducible k-points) and 4 s (4 bands, 105 irreducible k-points) on 4 vCPUs (Intel Xeon).", "Together these used 10 vCPU-minutes."]}}